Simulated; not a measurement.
{"guest": "W", "face": "Mo(110)", "about": "W in place of Mo, from the face inwards. That bears on whether it gathers at the face of a growing film of Mo, or is buried in it. The face was cut from the crystal with a = 3.15 Å.", "method": "Plane-wave PAW DFT in VASP 6.6.1, with its usual datasets at 450 eV. rev-vdW-DF2 made the structures, from the proposals of the learned potential PET-MAD. RPBE, BEEF-vdW and r²SCAN+rVV10 are single points on those, with all lengths scaled to each one's own lattice. The face is an ideal one, in a small cell with no other defect, and energies are electronic unless they say otherwise. The slab is Mo48, 11.1 Å thick with its lowest 16 atoms held, in a cell of 0.56 nm² by 24.6 Å. Its k-mesh is 3×3 for structures and 5×5 for energies, which are extrapolated from a Gaussian smearing of 0.2 eV, and have a dipole correction. The slab's runs have no spin, and each state was tested for a magnet from one start in rev-vdW-DF2. Against rev-vdW-DF2's, lengths are +0.9% in RPBE, +0.6% in BEEF-vdW, +0.0% in r²SCAN+rVV10. The guest is counted from solid W, and the atom that it replaces from solid Mo.", "search": "One Mo atom was replaced in each of 3 of its planes. At each site, PET-MAD relaxed 32 starts up to 1.5 Å off the site, and DFT the lowest one or two that stayed within 2.4 Å of it and left the other atoms on theirs. Any structure in which whole planes of the film had slid was set aside, even if lower, since these values are for the unfaulted film. The guest may be lower between the atoms, on top of the face, or where a neighbour has filled the site, none of which is sought here, and nor is any barrier.", "known_errors": ["Our check against measurements, mostly quoted ones, had only lone atoms in pure metals, with no halogen and only two on a lattice site. It added the interstitials' zero-point energies. For the deepest H's energy against the enthalpy of solution in the bulk, in 14 cases (H), rev-vdW-DF2 was off by a mean 0.11 eV (24% of their mean size), and by 21% in the changes between them, which met our mark. The first figure is 42% in RPBE, 52% in BEEF-vdW and 23% in r²SCAN+rVV10. For the face's state against the deepest, beside the enthalpy of segregation, in 15 cases (C, S, Si and H), rev-vdW-DF2 was off by a mean 0.29 eV (23% of their mean size), and by 56% in the changes between them, which missed our mark. The first figure is 25% in RPBE, 25% in BEEF-vdW and 30% in r²SCAN+rVV10. Those on a lattice site were off by 0.70 eV (50%) and 0.75 eV (79%), against measurements that we had marked beforehand as weak.", "In random samples, the differences between a case's states and tops moved by a mean 0.01 eV (1% of their mean size) and at most 0.10 eV, in 174 cases, with two more k-points each way in rev-vdW-DF2. Lone atoms' formation energies then moved by a mean 0.01 eV (1% of their mean size) and at most 0.14 eV, in 171 cases. The Bader charges' grid wasn't tested.", "Our DFT code, a second code with its own datasets, differed on the energies between states and tops by a mean 0.02 eV (1% of their mean size) and at most 0.14 eV, in 122 cases, and in r²SCAN+rVV10 by a mean 0.02 eV (1% of their mean size) and at most 0.15 eV, in 122 cases. It didn't repeat the formation energies.", "On lattice sites, a larger slab moved those differences in rev-vdW-DF2 by a mean 0.11 eV (13% of their mean size) and at most 0.53 eV, in 18 cases, and the formation energies by a mean 0.09 eV (5% of their mean size) and at most 0.59 eV, in 20 cases.", "Between the atoms, a larger slab moved those differences in rev-vdW-DF2 by a mean 0.08 eV (4% of their mean size) and at most 0.37 eV, in 9 cases, and the formation energies by a mean 0.05 eV (4% of their mean size) and at most 0.20 eV, in 9 cases.", "With three times the starts, on the same potential, 1 of 119 states and 1 of 15 tops were new or over 0.05 eV lower."], "sites": [{"site_under_the_outermost_atoms_Å": 0.0, "the_guest_lies": "in the site", "formation_energy_eV": {"rev-vdW-DF2": 0.16, "RPBE": 0.17, "BEEF-vdW": 0.2, "r²SCAN+rVV10": 0.2, "range": "0.04 eV, 22% of their mean size", "signs": "agree"}, "energy_over_that_at_4.4_Å_eV": {"rev-vdW-DF2": 0.17, "RPBE": 0.17, "BEEF-vdW": 0.19, "r²SCAN+rVV10": 0.19, "range": "0.02 eV, 11% of their mean size", "signs": "agree"}, "in_rev-vdW-DF2": {"move_off_the_site_Å": 0.01, "height_over_the_clean_face's_outermost_atoms_Å": -0.01, "nearest_neighbours_Å": {"Mo": [2.64, 2.64, 2.72, 2.72, 2.72, 2.72, 3.07, 3.07, 3.14, 3.14]}, "bader_charge_e": -0.16, "largest_move_of_a_film_atom_Å": 0.01, "it_and_its_neighbours_Å": "W 0.00 0.00 -0.01; Mo -1.29 0.91 -2.13; Mo 1.29 -0.91 -2.13; Mo 0.00 -2.72 0.01; Mo -2.57 -0.91 0.01; Mo 2.57 0.91 0.01; Mo 0.00 2.72 0.01; Mo -1.29 -1.82 -2.12; Mo 1.29 1.82 -2.12; Mo 2.56 -1.81 0.01; Mo -2.56 1.81 0.01"}}, {"site_under_the_outermost_atoms_Å": 2.1, "the_guest_lies": "in the site", "formation_energy_eV": {"rev-vdW-DF2": 0.01, "RPBE": 0.01, "BEEF-vdW": 0.01, "r²SCAN+rVV10": 0.01, "range": "0.00 eV, of values near zero", "signs": "too near zero to tell"}, "energy_over_that_at_4.4_Å_eV": {"rev-vdW-DF2": 0.01, "RPBE": 0.01, "BEEF-vdW": 0.01, "r²SCAN+rVV10": 0.01, "range": "0.00 eV, of values near zero", "signs": "too near zero to tell"}, "in_rev-vdW-DF2": {"move_off_the_site_Å": 0.0, "height_over_the_clean_face's_outermost_atoms_Å": -2.13, "nearest_neighbours_Å": {"Mo": [2.66, 2.66, 2.73, 2.73, 2.73, 2.73, 2.74, 2.74, 3.08, 3.08, 3.15, 3.15, 3.16, 3.16]}, "bader_charge_e": -0.07, "largest_move_of_a_film_atom_Å": 0.02, "it_and_its_neighbours_Å": "W 0.00 0.00 -2.13; Mo -1.29 0.91 0.01; Mo 1.29 -0.91 0.01; Mo 2.57 0.91 -2.12; Mo 0.00 2.73 -2.12; Mo -2.57 -0.91 -2.12; Mo 0.00 -2.73 -2.12; Mo -1.29 0.91 -4.37; Mo 1.29 -0.91 -4.37; Mo -1.28 -1.82 -0.01; Mo 1.29 1.82 0.00; Mo -2.57 1.82 -2.12; Mo 2.57 -1.82 -2.12; Mo 1.29 1.82 -4.37; Mo -1.29 -1.82 -4.37"}}, {"site_under_the_outermost_atoms_Å": 4.4, "the_guest_lies": "in the site", "formation_energy_eV": {"rev-vdW-DF2": 0.0, "RPBE": 0.0, "BEEF-vdW": 0.0, "r²SCAN+rVV10": 0.01, "range": "0.01 eV, of values near zero", "signs": "too near zero to tell"}, "in_rev-vdW-DF2": {"move_off_the_site_Å": 0.0, "height_over_the_clean_face's_outermost_atoms_Å": -4.37, "nearest_neighbours_Å": {"Mo": [2.73, 2.73, 2.73, 2.73, 2.73, 2.73, 2.74, 2.74, 3.15, 3.15, 3.15, 3.15, 3.16, 3.16]}, "bader_charge_e": -0.12, "largest_move_of_a_film_atom_Å": 0.01, "it_and_its_neighbours_Å": "W 0.00 0.00 -4.37; Mo -2.57 -0.91 -4.37; Mo 0.00 -2.73 -4.37; Mo 0.00 2.73 -4.37; Mo 2.57 0.91 -4.37; Mo 1.29 -0.91 -6.60; Mo -1.29 0.91 -6.60; Mo 1.29 -0.91 -2.12; Mo -1.29 0.91 -2.12; Mo -2.57 1.82 -4.37; Mo 2.57 -1.82 -4.37; Mo -1.29 -1.82 -6.60; Mo 1.29 1.82 -6.60; Mo 1.28 1.82 -2.13; Mo -1.29 -1.82 -2.13"}}], "run_times": ["rev-vdW-DF2 single points on a crystal at several volumes in VASP, 2 runs (1 atoms): 353 to 403 s each on 16 vCPUs (AMD EPYC).", "RPBE single points on a crystal at several volumes in VASP, 2 runs (1 atoms): 21 to 25 s each on 16 vCPUs (AMD EPYC).", "BEEF-vdW single points on a crystal at several volumes in VASP, 2 runs (1 atoms): 228 to 420 s each on 16 vCPUs (AMD EPYC, Intel Xeon).", "r²SCAN+rVV10 single points on a crystal at several volumes in VASP, 2 runs (1 atoms): 94 s each on 16 vCPUs (AMD EPYC).", "a search with the learned potential PET-MAD, 4 runs (48 atoms): 31 to 55 s each on 16 vCPUs (AMD EPYC, Intel Xeon).", "rev-vdW-DF2 relaxation of a slab in VASP, with the learned potential PET-MAD choosing the steps, 5 runs (48 atoms): 709 to 981 s each on 16 vCPUs (AMD EPYC, Intel Xeon).", "rev-vdW-DF2 single point on a slab in VASP, with Bader's charges by critic2, 4 runs (48 atoms): 800 to 1,193 s each on 16 vCPUs (AMD EPYC).", "RPBE, BEEF-vdW and r²SCAN+rVV10 single points on a slab in VASP, 4 runs (48 atoms): 2,354 to 4,452 s each on 16 vCPUs (AMD EPYC, Intel Xeon).", "rev-vdW-DF2 test for spin in VASP, 4 runs (48 atoms): 962 to 1,898 s each on 16 vCPUs (AMD EPYC, Intel Xeon)."]}